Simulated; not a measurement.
{"formula": "CsRbCd2F6", "space_group": "P4/mmm", "property": "band gap", "method": {"name": "HSE06, without phonons or spin–orbit coupling, but for the values that name the coupling", "program": "dft"}, "structure": {"cell": {"a": 4.445, "c": 8.887}, "sites": [["Cs", "1a", 0, 0, 0], ["Rb", "1b", 0, 0, 0.5], ["Cd", "2h", 0.5, 0.5, 0.252], ["F", "1c", 0.5, 0.5, 0], ["F", "1d", 0.5, 0.5, 0.5], ["F", "4i", 0, 0.5, 0.257]], "relaxed_in": "r²SCAN", "starting_structure": "a calculated one, made by putting other elements into a structure from the Materials Project or the Crystallography Open Database and relaxing it with the learned potential PET-OMat"}, "values": {"band_gap_eV": 5.33, "gap_type": "indirect", "valence_top_at": "M", "conduction_bottom_at": "Γ", "least_direct_gap_eV": 6.85, "least_direct_gap_at": "Γ", "band_gap_with_spin_orbit_eV": 5.32}, "ground_state": {"method": "r²SCAN", "program": "dft", "energy_above_hull_meV_per_atom": 0, "band_gap_eV": 4.06, "magnetic_order": "none"}, "notes_on_the_results": {"notes": ["The gap with spin–orbit coupling is HSE06's, less the 0.01 eV that the coupling takes from the gap in r²SCAN on this structure."], "on_the_method": {"known_error": "In our tests on ten ionic halides to which it gave 4 to 6 eV, HSE06 was 1.1 to 2.6 eV narrower than the measured band gap."}}, "run_times": {"this_property": ["HSE06 single point with band energies (10 atoms, 75 k-points, bands at 3 k-points): 10 s on 16 vCPUs (AMD EPYC).", "r²SCAN+SOC single point with band energies (10 atoms, 75 k-points, with a search for the band edges over many further k-points): 9 s on 16 vCPUs (AMD EPYC).", "Together these used 5.1 vCPU-minutes.", "Of these, the runs added for a study of the band edges with spin–orbit coupling (methods run: r²SCAN+SOC) used 2.4 vCPU-minutes.", "A calculation may also rest on runs that weren't added for it."]}}